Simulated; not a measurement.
{"formula": "K3Na2I5", "space_group": "Immm", "property": "spin–orbit splittings at the band edges", "method": {"name": "r²SCAN with spin–orbit coupling", "program": "dft", "known_error": "In our tests on 11 semiconductors with no atom heavier than tellurium, r²SCAN's split-off energies were typically 5% under the measured ones (in Carrier and Wei, arXiv:cond-mat/0403409), while its gaps are usually too narrow, and its spin splittings have had only one test against measurement (Sakano et al., arXiv:1205.3005)."}, "notes": ["The bands, and so the gap, were made self-consistent with spin–orbit coupling, with no atom moved.", "The crystal has an inversion, which with time reversal keeps every level twofold, so no band's spins are split.", "The remaining notes are on the crystal's structure and ground state.", "The gap of a halide in r²SCAN+rVV10 is typically 25 to 35% too narrow, by our tests.", "With spin–orbit coupling a gap in r²SCAN+rVV10 is usually too narrow, so it needn't be nearer the real one than the gap without."], "caution": "Some of these results are doubtful; see the notes after them.", "values": {"r²SCAN_gap_without_the_coupling_eV": 4.49, "r²SCAN_gap_with_the_coupling_eV": 4.19, "valence_top_at": "Γ", "conduction_bottom_at": "Γ", "valence_spin_splitting_meV": 0, "valence_spin_splitting_coefficient_α_eV_Å": 0, "conduction_spin_splitting_meV": 0, "conduction_spin_splitting_coefficient_α_eV_Å": 0}, "structure": {"cell": {"a": 4.722, "b": 6.837, "c": 24.101}, "sites": [["K", "2a", 0, 0, 0], ["K", "4i", 0, 0, 0.3944], ["Na", "4i", 0, 0, 0.2018], ["I", "2d", 0.5, 0, 0.5], ["I", "4j", 0.5, 0, 0.1082], ["I", "4j", 0.5, 0, 0.2906]], "relaxed_in": "r²SCAN+rVV10", "starting_structure": "a calculated one, made by putting other elements into a structure from the Materials Project or the Crystallography Open Database and relaxing it with the learned potential PET-OMat"}, "ground_state": {"method": "r²SCAN+rVV10", "program": "dft", "energy_above_hull_meV_per_atom": 13, "magnetic_order": "none"}, "notes_on_the_results": {"notes": ["Without the coupling, the valence edge at Γ has three levels within 60 meV. With it, the second pair of levels there lies 41 meV lower than the first, and the third 376 meV lower. The closest fit to one threefold level has a split-off energy of 353 meV. That doesn't count as a value, since without the coupling another level lies only 208 meV beyond them, and may be among those pairs.", "Without the coupling, the conduction edge isn't a threefold level that lies clear of the other bands, so it gets no split-off energy."]}, "run_times": {"this_property": ["r²SCAN single point, 2 runs (10 atoms): 11 s (25 k-points) and 21 s (96 k-points) on 4 vCPUs (Intel Xeon).", "r²SCAN single point with band energies (10 atoms, 25 k-points, bands at 59 k-points): 8 s on 16 vCPUs (Intel Xeon).", "r²SCAN single point with band energies (10 atoms, 25 k-points, bands at 4 k-points): 11 s on 4 vCPUs (Intel Xeon).", "r²SCAN+SOC single point with band energies (10 atoms, 25 k-points, with a search for the band edges over many further k-points): 11 s on 16 vCPUs (AMD EPYC).", "Together these used 7.9 vCPU-minutes."]}}